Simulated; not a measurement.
{"formula": "LiMgRhO4", "space_group": "Imma", "property": "effective masses", "method": {"name": "r²SCAN without spin–orbit coupling or phonons, as the bare bands' conductivity masses, averaged over each edge's carriers at 300 K", "program": "The DFT code and BoltzTraP2 26.3.1"}, "notes": ["A carrier's mass is the harmonic mean over directions.", "The distance to the next band is the least at one k-point, among the states within 0.1 eV of the edge.", "The moments are held in their order, which a real crystal may have lost at 300 K. Another order, even of nearly the same energy, can halve or double a heavy mass.", "Values are capped at 50 mₑ. A heavier mass is only rough, and the interpolation's noise can make it far too light.", "The remaining notes are on the crystal's structure and ground state.", "r²SCAN can choose the wrong magnetic order, or give one to a crystal that really has none."], "caution": "Some of these results are doubtful; see the notes after them.", "values": {"electron_mass_mₑ": 10, "electron_masses_by_direction_mₑ": {"along b": 7.1, "along a": 7.7, "along c": "over 50"}, "electron_density_of_states_mass_mₑ": 8.5, "effective_density_of_conduction_states_at_300_K_per_cm3": 6.2e+20, "distance_to_the_next_conduction_band_of_its_spin_eV": 0.0, "hole_mass_mₑ": 1.9, "hole_masses_by_direction_mₑ": {"along b": 0.82, "along a": 3.0, "along c": "over 50"}, "hole_density_of_states_mass_mₑ": 5.3, "effective_density_of_valence_states_at_300_K_per_cm3": 3.1e+20, "distance_to_the_next_valence_band_of_its_spin_eV": 0.0}, "structure": {"cell": {"a": 6.009, "b": 6.039, "c": 8.3}, "sites": [["Li", "4e", 0, 0.25, 0.6361], ["Mg", "4c", 0.25, 0.25, 0.25], ["Rh", "4a", 0, 0, 0], ["O", "8h", 0, 0.0183, 0.2275], ["O", "8i", 0.2195, 0.25, 0.0014]], "relaxed_in": "r²SCAN", "starting_structure": "a calculated one from the Alexandria database"}, "ground_state": {"method": "r²SCAN", "program": "dft", "energy_above_hull_meV_per_atom": 47, "magnetic_order": "antiferromagnetic"}, "notes_on_the_results": {"notes": ["Electrons: 7.09 mₑ along b, 7.72 along a and 54 along c, with a harmonic mean of 10.4. Their density-of-states mass, with all bands and valleys, is 8.52 mₑ. At the edge's own wavevector, the next band of its spin lies 0.18 eV higher. Among the states within 0.1 eV of the edge, that vertical distance falls to zero.", "Holes: 0.82 mₑ along b, 3.00 along a and 71 along c, with a harmonic mean of 1.91. Their density-of-states mass, with all bands and valleys, is 5.30 mₑ. At the edge's own wavevector, the next band of its spin lies 0.04 eV lower. Among the states within 0.1 eV of the edge, that vertical distance falls to zero.", "The gap of these bands, 0.57 eV, is well under HSE06's, 1.88, but HSE06 can overstate the gaps of such compounds, so either may be the nearer.", "The real crystal may be a metal, without these band edges.", "The magnetic cell is twice as large as the crystal's primitive cell. That folds the bands, so the next band can be the same one, brought from another wavevector.", "The remaining notes are on the crystal's structure and ground state.", "Without a U, the gap in r²SCAN of a compound with moments on an open d shell can be several times too narrow.", "The ground state leaves out spin–orbit coupling, which is strong on Rh, and can change or remove the moments, and with them the order and any gap."], "on_the_method": {"known_error": "We have no test on magnets or on bands as narrow as its electrons', whose masses depend strongly on the functional, and whose real carriers often hop as small polarons."}}, "run_times": {"this_property": ["r²SCAN single point with band energies, 7 runs (28 atoms, 144 k-points, spin-polarised): from 14 s (bands at 1 k-point) to 1.8 min (bands at 320 k-points) on 16 vCPUs (Intel Xeon), summing to 6.2 min.", "BoltzTraP2, band interpolation and Boltzmann transport (28 atoms, 16 bands, 735 irreducible k-points): 35 s on 4 vCPUs (AMD EPYC).", "Together these used 1.7 vCPU-hours."]}}